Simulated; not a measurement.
{"formula": "Ga8SbAs7", "space_group": "F-43m", "property": "core-level binding energy in X-ray photoemission", "of": {"line": "Sb 3d5/2"}, "method": {"name": "HSE06 without the valence electrons' spin–orbit coupling, with a core electron taken out of one atom in a supercell of 64 atoms, and the valence electrons relaxed (ΔSCF)", "program": "dft", "known_error": "In our tests without moments, this calculation in HSE06 put 15 measured lines of elements past Ti too low by 0.4 to 2.8 eV, so only differences between one element's crystals should be set against measurements."}, "notes": ["The hole leaves the supercell charged. The DFT code adds 0.14 eV for its periodic images, with the electrons' permittivity of 12.4 that it gives in r²SCAN.", "Counted from the valence band's top, an energy tells as much of that top as of the atom's charge, and a spectrum that is counted from the Fermi level would lie higher.", "If the valence band's top is mainly of the p states of Sb, spin–orbit coupling would raise it, and the energy with it, by tenths of an eV.", "The energies are the calculation's own, with no measured line to set their scale. In the supercell, the DFT code's search for a lower state of the electrons was off. Satellites, vibrations and surfaces are left out.", "The remaining notes are on the crystal's structure and ground state.", "With spin–orbit coupling a gap in r²SCAN is usually too narrow, so it needn't be nearer the real one than the gap without."], "caution": "The crystal's structure or ground state is in some doubt; see the notes after the results.", "structure": {"cell": {"a": 11.455}, "sites": [["Ga", "16e", 0.1295, 0.1295, 0.1295], ["Ga", "16e", 0.6247, 0.6247, 0.6247], ["Sb", "4a", 0, 0, 0], ["As", "4b", 0.5, 0.5, 0.5], ["As", "24g", 0.0001, 0.25, 0.25]], "relaxed_in": "r²SCAN", "starting_structure": "an ordered model of a disordered alloy, made by putting other elements into a structure from the Materials Project or the Crystallography Open Database and relaxing it with the learned potential PET-OMat"}, "values": {"binding_energy_from_the_valence_band_top_eV": 524.58, "counted_from": "the valence band's top"}, "ground_state": {"method": "r²SCAN", "program": "dft", "energy_above_hull_meV_per_atom": 18, "magnetic_order": "none"}, "notes_on_the_results": {"notes": ["The same calculation in plain r²SCAN gives 527.35 eV. Part of that difference is the core's own, and alike in all of the element's crystals.", "The remaining notes are on the crystal's structure and ground state.", "Without spin–orbit coupling, a narrow gap in r²SCAN of a compound of Sb, Te, Hg or Tl can be too wide as well as too narrow."]}, "run_times": {"this_property": ["HSE06 single point (16 atoms, 32 k-points): 41 s on 16 vCPUs (AMD EPYC).", "r²SCAN DFPT permittivity and Born charges with their ground state (16 atoms, 5×5×5 k-mesh, further k-points of its own for the field's response): 70 s on 16 vCPUs (AMD EPYC).", "pydefect, image-charge correction: 2 s on 4 vCPUs (Intel Xeon).", "HSE06 ΔSCF core-level binding energy from a ground state and a spin-polarised core-hole run (64 atoms, 2×2×2 k-mesh): 53 min on 32 vCPUs (Intel Xeon).", "r²SCAN single point (16 atoms, 32 k-points): 12 s on 4 vCPUs (AMD EPYC).", "r²SCAN ΔSCF core-level binding energy from a ground state and a spin-polarised core-hole run (64 atoms, 2×2×2 k-mesh): 2.0 min on 16 vCPUs (AMD EPYC).", "Together these used 29 vCPU-hours."]}}